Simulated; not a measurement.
{"formula": "MoRh3Zn2", "space_group": "P4/mmm", "property": "relaxed structure and formation energy", "method": {"name": "r²SCAN", "program": "dft", "known_error": "On alloys and other crystals with few anions or none in our tests, it missed measured formation enthalpies by 0.05 eV per atom and volumes by 1.5% on average. Its competing phases and elements may have used any of our builds. Put on one zero, their energies agreed within 0.13 meV per atom in nine of ten, but about one magnetic run in fifty ended in another state."}, "notes": ["A learned potential took the relaxation's first steps, and DFT finished it. No distortion of lower symmetry was looked for, except any that an order of spins or orbitals brings, so the crystal may be unstable against one.", "The hull is built from a list of measured and predicted phases of these elements, in the same method. Most of those were relaxed by a learned potential and then loosely by DFT, which in a few left the potential's cell as it was.", "In our tests the cohesive energies of 22 transition metals missed by 0.4 eV per atom on average, and a compound carries its elements' errors in proportion.", "The states at the Fermi level are averaged over about 0.1 eV.", "A label such as Rh1 counts that element's sites, in the structure's order.", "The formation energy is relative to bcc Mo, fcc Rh and hcp Zn.", "Our list of phases has no other structure of this formula, so none was compared."], "structure": {"cell": {"a": 2.851, "c": 10.125}, "sites": [["Mo", "1a", 0, 0, 0], ["Rh", "1d", 0.5, 0.5, 0.5], ["Rh", "2h", 0.5, 0.5, 0.1767], ["Zn", "2g", 0, 0, 0.3422]], "relaxed_in": "r²SCAN", "before_relaxation": {"source": "a calculated one from the Alexandria database", "space_group": "P4/mmm", "cell": {"a": 2.872, "c": 10.316}, "sites": [["Mo", "1a", 0, 0, 0], ["Rh", "1d", 0.5, 0.5, 0.5], ["Rh", "2h", 0.5, 0.5, 0.1742], ["Zn", "2g", 0, 0, 0.3409]]}}, "values": {"formation_energy_eV_per_atom": -0.36, "energy_above_hull_meV_per_atom": 25, "cohesive_energy_eV_per_atom": 4.51, "band_gap_eV": 0.0, "states_at_fermi_level_per_eV_per_atom": 0.6, "unenhanced_sommerfeld_coefficient_mJ_per_K2_per_mol_of_atoms": 1.42, "density_g_per_cm3": 10.81, "volume_Å3_per_atom": 13.71, "magnetic_order": "none", "dimensions_of_bonding": 3, "is_polar": false, "nearest_neighbours_Å": {"Rh–Zn": 2.57, "Mo–Rh": 2.7}, "neighbours": {"Mo": "8 Rh at 2.70 Å and 4 Mo at 2.85 Å [cuboctahedron]", "Rh1": "8 Zn at 2.57 Å and 4 Rh at 2.85 Å", "Rh2": "4 Zn at 2.62 Å, 4 Mo at 2.70 Å and 4 Rh at 2.85 Å", "Zn": "8 Rh (4 at 2.57 and 4 at 2.62 Å) and 4 Zn at 2.85 Å"}, "shortest_distances_of_other_pairs_Å": {"Mo–Zn": 3.46}, "lowest_mixture_of_other_formulas": [{"formula": "MoRh2Zn", "space_group": "P4/mmm", "share_of_atoms": 0.5, "formation_energy_eV_per_atom": -0.341, "structure_is_from": "Alexandria"}, {"formula": "MoRh6Zn5", "space_group": "Cmmm", "share_of_atoms": 0.5, "formation_energy_eV_per_atom": -0.428, "structure_is_by_analogy": true}], "energy_above_that_mixture_meV_per_atom": 25}, "notes_on_the_results": {"notes": ["No lower state came from starting with parallel or opposed spins."]}, "run_times": {"relaxation_and_ground_state": ["The learned potential PET-MAD, first guess at the structure, which DFT may not use (6 atoms): 11 s on 4 vCPUs (AMD EPYC).", "r²SCAN single point, 11 runs: from 7 s (6 atoms, 392 k-points, light settings) to 23 s (12 atoms, 196 k-points, spin-polarised, light settings) on 4 vCPUs (AMD EPYC), summing to 2.6 min.", "r²SCAN relaxation (6 atoms, 486 k-points, 5 steps): 14 s on 4 vCPUs (AMD EPYC).", "r²SCAN single point with band energies (6 atoms, 512 k-points, bands at 256 k-points): 20 s on 4 vCPUs (AMD EPYC).", "Together these used 13 vCPU-minutes."]}}